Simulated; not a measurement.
{"formula": "Li2SrNiH8", "space_group": "P-3m1", "property": "refractive index and optical absorption", "method": {"name": "r²SCAN by independent particles, moved to HSE06's gap, without excitons, local fields, phonons or spin–orbit coupling", "program": "dft", "known_error": "In our tests on 54 crystals with direct gaps over 1.2 eV, it missed the refractive index measured below the gap by 3% on average, while Abbe numbers were about a quarter too high, and absorption near the edge was often only half the measured."}, "notes": ["The onsets share the error of HSE06's gap. In our tests on eight compounds of Cr, Fe, Co or Ni without moments, HSE06's gap was always wider than the measured one, by 0.5 to 2.3 eV, about as much as it lay above plain r²SCAN's."], "caution": "Some of these results are doubtful; see the notes after them.", "values": {"refractive_index_at_long_wavelengths": 2.0, "electronic_permittivity": 3.99, "refractive_index_at_589_nm": 2.09, "birefringence_at_long_wavelengths": 0.031, "birefringence_at_589_nm": 0.007, "abbe_number": null, "onset_of_direct_absorption_at_1_per_μm_eV": 3.03, "onset_above_band_gap_eV": 1.68, "onset_of_direct_absorption_at_10_per_μm_eV": 4.01, "direct_absorption_at_589_nm_per_μm": 0, "efficiency_of_an_ideal_solar_cell_0.5_μm_thick_by_direct_absorption_percent": 1.5}, "structure": {"cell": {"a": 4.39, "c": 6.684}, "sites": [["Li", "2d", "1/3", "2/3", 0.3743], ["Sr", "1a", 0, 0, 0], ["Ni", "1b", 0, 0, 0.5], ["H", "2d", "1/3", "2/3", 0.0982], ["H", "6i", 0.1579, 0.8421, 0.6299]], "relaxed_in": "r²SCAN", "starting_structure": "a calculated one from the Alexandria database"}, "ground_state": {"method": "r²SCAN", "program": "dft", "energy_above_hull_meV_per_atom": 14, "magnetic_order": "none"}, "notes_on_the_results": {"notes": ["Every transition is moved up by 0.78 eV, which makes the least direct gap 3.03 eV, as in HSE06. The band gap in HSE06 is 1.35 eV, and without phonons nothing is absorbed between the two.", "The transition across r²SCAN's least direct gap, at M, is weak: its Kane energy 2|p|²/m is 0.71 eV, as a mean over polarisations (0.00 across c and 2.1 along c). The first transition at that point whose mean Kane energy is 1 eV or more lies 1.47 eV higher.", "Some polarisation reaches 1 per μm at 3.03 eV, and at 3.36 eV all of them do, a spread of 0.32 eV. By axis, it is first reached at 3.36 eV across c and 3.03 eV along c.", "Up to 10 eV, the mean ε₂, smoothed by 0.1 eV, has peaks of 5.1 at 5.6 eV, 5.6 at 6.8 eV and 3.7 at 8.6 eV.", "The mean index rises by 0.0854 from 656 to 486 nm, for an Abbe number of 12.8, which doesn't count, since with phonons the crystal would absorb some of that light across its indirect gap.", "Sunlight (AM1.5G) offers 34.7 mA/cm² above the band gap of 1.35 eV, of which a film 500 nm thick on a mirror, with no reflection at its front, absorbs 1.7 by direct transitions. With only the radiative loss of a perfect absorber with that gap, a film's efficiency would be 1.5%. With so indirect a gap a real film also absorbs with a phonon's help, as silicon does, and could be far more efficient.", "The remaining notes are on the crystal's structure and ground state.", "At its size, the gap in r²SCAN is typically 20 to 40% too narrow, by our tests, and can be under half the real one."]}, "run_times": {"this_property": ["HSE06 single point (12 atoms, 144 k-points): 8 s on 16 vCPUs (Intel Xeon).", "r²SCAN single point with independent-particle optics (12 atoms, 384 k-points, 60 bands, k·p interpolation between the k-points): 18 s on 4 vCPUs (AMD EPYC).", "r²SCAN single point with independent-particle optics (12 atoms, 384 k-points, 1 k-point for the optics, 27 empty bands): 5 s on 4 vCPUs (AMD EPYC).", "Together these used 3.7 vCPU-minutes."]}}